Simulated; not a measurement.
{"formula": "Zr6FePd2", "space_group": "P-62m", "property": "orbital make-up of the electronic states", "method": {"name": "r²SCAN, with Löwdin's projections of the states", "program": "our DFT code", "known_error": "In our tests on 61 crystals, our DFT code and VASP agreed within 0.05 eV on a centre and 1 point on a share nine times in ten, but another choice of orbitals often changes a share by 10 to 60% of itself, and typically moves a centre by 0.1 eV, or by 0.3 for an early metal's d and 0.7 for a metal's p."}, "notes": ["Our DFT code projects the states on free atoms' orbitals, made orthogonal by Löwdin's method, and our own script averages over energy, so counts and shares are approximate.", "A shell's centre is the mean energy of the middle 80% of its filled states, over all its element's atoms, and its marks are the means around their 10% and 90% points. Its count includes its share of the bonds, so a formally empty shell has one too.", "Energies are from the Fermi level, and states are counted down to −12 eV, or −17 for Zr 4d. A shell may have gaps between its marks, so its centre is a mean and needn't be a level. Weight in a distant band can pull a mark far out, and the centre too.", "Densities of states are of both spins, and are converged to about 5%, except beside narrow peaks and in dips. Those at the Fermi level are averaged over about 0.1 eV, so beside a steep edge they take in its tail.", "The rest of the states lies in shells that aren't named, such as most elements' outer s, or in no orbital, as between the atoms. Most metals' empty p shells aren't projected on, so their neighbours' counts and shares take in part of that weight.", "The remaining notes are on the crystal's structure and ground state.", "r²SCAN puts the magnetic metals Cr, Fe and Co too low in energy beside many of their compounds, so one that has been made can seem unstable, most of all where that element is among its competing phases."], "structure": {"cell": {"a": 7.83, "c": 3.32}, "sites": [["Zr", "3f", 0.4069, 0, 0], ["Zr", "3g", 0.7584, 0, 0.5], ["Fe", "1a", 0, 0, 0], ["Pd", "2d", "1/3", "2/3", 0.5]], "relaxed_in": "r²SCAN", "starting_structure": "a calculated one from the Alexandria database"}, "values": {"filled_shells": {"Zr 4d": {"electrons_per_atom": 3.1, "centre_eV": -1.68, "lower_mark_eV": -3.9, "upper_mark_eV": -0.2}, "Fe 3d": {"electrons_per_atom": 7.0, "centre_eV": -1.87, "lower_mark_eV": -2.8, "upper_mark_eV": -0.7}, "Pd 4d": {"electrons_per_atom": 9.2, "centre_eV": -3.62, "lower_mark_eV": -4.2, "upper_mark_eV": -2.3}}, "states_at_the_fermi_level_per_eV_per_atom": 1.02, "mean_states_per_eV_per_atom_in_ranges_from_the_fermi_level": {"−1.5 to 0 eV": 1.01, "−0.3 to 0 eV": 1.38, "0 to 0.3 eV": 0.78, "0 to 1.5 eV": 0.97}, "shares_at_the_fermi_level_percent": {"Zr 4d": 74, "Fe 3d": 8, "Pd 4d": 6, "the rest": 12}, "states_at_the_fermi_level_per_eV_per_atom_of_its_element": {"Zr 4d": 1.13, "Fe 3d": 0.74, "Pd 4d": 0.27}}, "ground_state": {"method": "r²SCAN", "program": "our DFT code", "energy_above_hull_meV_per_atom": 100, "magnetic_order": "none"}, "notes_on_the_results": {"notes": ["Within 1.5 eV of the Fermi level the density of states, per eV and atom and averaged over about 0.1 eV, is highest (1.51) at −0.20 eV. It stays above half of that from −0.83 to +0.13 eV. Within 1.5 eV of the Fermi level it is lowest (0.67) at −1.30 eV."]}, "run_times": {"this_property": ["Our DFT code, r²SCAN single point with density of states (9 atoms, 396 k-points, 2,000-point k-mesh for the density of states): 22 s on 16 vCPUs (AMD EPYC)."]}}